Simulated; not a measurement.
{"formula": "YAlSe3", "space_group": "Cmc2_1", "property": "band gap under pressure", "method": {"name": "r²SCAN+rVV10, from cells of slightly less and more volume with the shape and atoms relaxed, at 0 K", "program": "dft", "known_error": "In our tests of r²SCAN on nine mostly stiff crystals without moments, the gap's dE/d ln V was on average 1.0 eV from the measured one and its dE/dP 7 meV per GPa, though a soft crystal's error per GPa can be many times that."}, "notes": ["Its molecules, chains or layers are only weakly bound to one another, so the modulus, and any slope per GPa, is rough.", "The remaining notes are on the crystal's structure and ground state.", "The gap in r²SCAN+rVV10 is typically 20 to 30% too narrow, by our tests."], "caution": "Some of these results are doubtful; see the notes after them.", "values": {"gap_slope_with_pressure_meV_per_GPa": null, "gap_slope_with_log_volume_eV": null, "least_direct_gap_slope_with_log_volume_eV": null, "hydrostatic_bulk_modulus_GPa": 28.5}, "structure": {"cell": {"a": 3.997, "b": 20.787, "c": 6.602}, "sites": [["Y", "4a", 0, 0.1655, 0], ["Al", "4a", 0, 0.3886, 0.0721], ["Se", "4a", 0, 0.061, 0.7125], ["Se", "4a", 0, 0.283, 0.231], ["Se", "4a", 0, 0.3963, 0.718]], "relaxed_in": "r²SCAN+rVV10", "starting_structure": "a calculated one from the Alexandria database"}, "ground_state": {"method": "r²SCAN+rVV10", "program": "dft", "energy_above_hull_meV_per_atom": 24, "band_gap_eV": 2.23, "magnetic_order": "none"}, "notes_on_the_results": {"notes": ["With 2% less and more volume (steps of 0.02 in ln V), and the shape and atoms relaxed, the pressure changes by +0.64 and −0.50 GPa, which is a bulk modulus of 28.5 GPa. Each 1% of volume changes a by 0.16%, b by 0.65% and c by 0.19%.", "The r²SCAN+rVV10 gap changes by −70 meV when squeezed and by +32 meV when stretched. Those make no single slope. The squeezed side alone gives a dE/d ln V of 3.52 eV and the stretched side 1.58, and neither counts as a result.", "The least direct gap changes by −60 meV when squeezed and by +24 meV when stretched. Those make no single slope. The squeezed side alone gives a dE/d ln V of 3.01 eV and the stretched side 1.20, and neither counts as a result.", "The remaining notes are on the crystal's structure and ground state.", "The crystal's relaxation began in space group Cm with 10 atoms in the primitive cell, and ended within 0.03 Å of the higher symmetry of space group Cmc2_1."]}, "run_times": {"this_property": ["r²SCAN+rVV10 relaxation in a fixed cell, 9 runs (10 atoms, 144 k-points): from 11 s (3 steps) to 30 s (5 steps) on 16 vCPUs (AMD EPYC), summing to 3.4 min.", "r²SCAN+rVV10 single point with band energies, 3 runs (10 atoms, 36 k-points, bands at 33 k-points): 15 to 16 s each on 4 vCPUs (AMD EPYC), summing to 46 s.", "Together these used 58 vCPU-minutes."]}}